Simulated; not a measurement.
{"formula": "Dy2Be2GeO7", "space_group": "P-42_1m", "property": "infrared spectrum", "method": {"name": "r²SCAN, from the harmonic vibrations at Γ and the Born charges", "program": "our DFT code", "known_error": "In our tests of r²SCAN on 200 measured infrared and Raman lines of 41 crystals, half of the frequencies were within 1.6% and nine in ten within 7%, soft ones worst, but no intensity was compared with a measurement; none of those tests used our PAW files with 4f in the core."}, "notes": ["By symmetry, the optical modes are 10A1 + 7B1, seen in Raman spectra alone; 10B2 + 18E, seen in both Raman and infrared spectra; and 6A2, seen in neither.", "Only a few kinds of bond are examined in naming a mode's motion, so it may also stretch others.", "The lines are at their harmonic, transverse frequencies. Stability away from Γ wasn't calculated. Intensities are areas, averaged over directions and for a mole of the formula as it's written. A relative one has the largest as 100, and is null where symmetry forbids the line. Brackets give the direction of the field that is absorbed. Only the main shares of the kinetic energy are given.", "The remaining notes are on the crystal's structure and ground state.", "Dy is calculated as trivalent, with its 4f electrons held in the core, so their moment and levels are left out. Its PAW file is pslibrary's, regenerated with an added f projector that was set by agreement with VASP.", "The gap in r²SCAN is usually too narrow, but the 4f levels that are left out, above all Pr's and Tb's, can really lie inside a wide gap, and make the real one narrower still."], "caution": "Some of these results are doubtful; see the notes after them.", "values": {"infrared_active_lines": 28, "strongest_line_cm-1": 917, "its_intensity_km_per_mol": 1214, "total_intensity_km_per_mol": 8713, "highest_polar_longitudinal_frequency_cm-1": 1026, "lines": [{"frequency_cm-1": 89, "symmetry": "E (⊥ c)", "relative_intensity": 3, "raman_active": true, "kinetic_energy": "Dy 83%"}, {"frequency_cm-1": 91, "symmetry": "B1", "relative_intensity": null, "raman_active": true, "kinetic_energy": "Dy 94%"}, {"frequency_cm-1": 107, "symmetry": "A1", "relative_intensity": null, "raman_active": true, "kinetic_energy": "Dy 99%"}, {"frequency_cm-1": 110, "symmetry": "A2", "relative_intensity": null, "raman_active": false, "kinetic_energy": "Dy 87%"}, {"frequency_cm-1": 127, "symmetry": "E (⊥ c)", "relative_intensity": 4, "raman_active": true, "kinetic_energy": "Dy 75%, Ge 15%"}, {"frequency_cm-1": 154, "symmetry": "A1", "relative_intensity": null, "raman_active": true, "kinetic_energy": "Dy 91%"}, {"frequency_cm-1": 170, "symmetry": "E (⊥ c)", "relative_intensity": 32, "raman_active": true, "kinetic_energy": "Dy 42%, O 27%, Ge 26%"}, {"frequency_cm-1": 182, "symmetry": "B1", "relative_intensity": null, "raman_active": true, "kinetic_energy": "Ge 65%, O 28%"}, {"frequency_cm-1": 188, "symmetry": "B2 (∥ c)", "relative_intensity": 11, "raman_active": true, "kinetic_energy": "Dy 74%, O 15%"}, {"frequency_cm-1": 201, "symmetry": "E (⊥ c)", "relative_intensity": 3, "raman_active": true, "kinetic_energy": "Ge 47%, O 28%, Dy 22%"}, {"frequency_cm-1": 212, "symmetry": "B2 (∥ c)", "relative_intensity": 8, "raman_active": true, "kinetic_energy": "Dy 50%, Ge 31%, O 18%"}, {"frequency_cm-1": 253, "symmetry": "E (⊥ c)", "relative_intensity": 80, "raman_active": true, "kinetic_energy": "O 76%"}, {"frequency_cm-1": 259, "symmetry": "A2", "relative_intensity": null, "raman_active": false, "kinetic_energy": "O 80%"}, {"frequency_cm-1": 269, "symmetry": "B1", "relative_intensity": null, "raman_active": true, "kinetic_energy": "O 94%"}, {"frequency_cm-1": 272, "symmetry": "E (⊥ c)", "relative_intensity": 0, "raman_active": true, "kinetic_energy": "O 95%"}, {"frequency_cm-1": 288, "symmetry": "A1", "relative_intensity": null, "raman_active": true, "kinetic_energy": "O 87%"}, {"frequency_cm-1": 301, "symmetry": "E (⊥ c)", "relative_intensity": 21, "raman_active": true, "kinetic_energy": "O 79%"}, {"frequency_cm-1": 302, "symmetry": "A2", "relative_intensity": null, "raman_active": false, "kinetic_energy": "O 97%"}, {"frequency_cm-1": 313, "symmetry": "B2 (∥ c)", "relative_intensity": 44, "raman_active": true, "kinetic_energy": "O 57%, Ge 24%"}, {"frequency_cm-1": 318, "symmetry": "A1", "relative_intensity": null, "raman_active": true, "kinetic_energy": "O 88%"}, {"frequency_cm-1": 328, "symmetry": "E (⊥ c)", "relative_intensity": 0, "raman_active": true, "kinetic_energy": "O 74%, Ge 22%"}, {"frequency_cm-1": 345, "symmetry": "B1", "relative_intensity": null, "raman_active": true, "kinetic_energy": "O 91%"}, {"frequency_cm-1": 351, "symmetry": "A1", "relative_intensity": null, "raman_active": true, "kinetic_energy": "O 94%"}, {"frequency_cm-1": 357, "symmetry": "E (⊥ c)", "relative_intensity": 31, "raman_active": true, "kinetic_energy": "O 88%"}, {"frequency_cm-1": 385, "symmetry": "B2 (∥ c)", "relative_intensity": 8, "raman_active": true, "kinetic_energy": "O 94%"}, {"frequency_cm-1": 392, "symmetry": "E (⊥ c)", "relative_intensity": 9, "raman_active": true, "kinetic_energy": "O 86%"}, {"frequency_cm-1": 444, "symmetry": "B2 (∥ c)", "relative_intensity": 0, "raman_active": true, "kinetic_energy": "O 87%"}, {"frequency_cm-1": 465, "symmetry": "A2", "relative_intensity": null, "raman_active": false, "kinetic_energy": "O 98%"}, {"frequency_cm-1": 472, "symmetry": "B1", "relative_intensity": null, "raman_active": true, "kinetic_energy": "O 91%"}, {"frequency_cm-1": 482, "symmetry": "E (⊥ c)", "relative_intensity": 13, "raman_active": true, "kinetic_energy": "O 83%"}, {"frequency_cm-1": 484, "symmetry": "A1", "relative_intensity": null, "raman_active": true, "kinetic_energy": "O 98%"}, {"frequency_cm-1": 494, "symmetry": "B2 (∥ c)", "relative_intensity": 1, "raman_active": true, "kinetic_energy": "O 92%"}, {"frequency_cm-1": 528, "symmetry": "E (⊥ c)", "relative_intensity": 0, "raman_active": true, "kinetic_energy": "O 81%"}, {"frequency_cm-1": 584, "symmetry": "E (⊥ c)", "relative_intensity": 87, "raman_active": true, "kinetic_energy": "O 57%, Be 43%"}, {"frequency_cm-1": 616, "symmetry": "B1", "relative_intensity": null, "raman_active": true, "kinetic_energy": "Be 87%", "motion": "stretches Be–O"}, {"frequency_cm-1": 631, "symmetry": "B2 (∥ c)", "relative_intensity": 2, "raman_active": true, "kinetic_energy": "O 97%"}, {"frequency_cm-1": 637, "symmetry": "A1", "relative_intensity": null, "raman_active": true, "kinetic_energy": "O 95%"}, {"frequency_cm-1": 637, "symmetry": "A2", "relative_intensity": null, "raman_active": false, "kinetic_energy": "Be 69%, O 30%"}, {"frequency_cm-1": 669, "symmetry": "E (⊥ c)", "relative_intensity": 46, "raman_active": true, "kinetic_energy": "Be 68%, O 29%", "motion": "stretches Be–O"}, {"frequency_cm-1": 752, "symmetry": "A1", "relative_intensity": null, "raman_active": true, "kinetic_energy": "Be 73%, O 27%", "motion": "stretches Be–O"}, {"frequency_cm-1": 773, "symmetry": "E (⊥ c)", "relative_intensity": 84, "raman_active": true, "kinetic_energy": "O 64%, Be 28%", "motion": "stretches Be–O"}, {"frequency_cm-1": 775, "symmetry": "E (⊥ c)", "relative_intensity": 14, "raman_active": true, "kinetic_energy": "O 72%, Be 19%"}, {"frequency_cm-1": 784, "symmetry": "B1", "relative_intensity": null, "raman_active": true, "kinetic_energy": "O 85%"}, {"frequency_cm-1": 789, "symmetry": "B2 (∥ c)", "relative_intensity": 66, "raman_active": true, "kinetic_energy": "Be 80%, O 18%", "motion": "stretches Be–O"}, {"frequency_cm-1": 833, "symmetry": "B2 (∥ c)", "relative_intensity": 9, "raman_active": true, "kinetic_energy": "O 86%"}, {"frequency_cm-1": 837, "symmetry": "E (⊥ c)", "relative_intensity": 5, "raman_active": true, "kinetic_energy": "O 66%, Be 25%"}, {"frequency_cm-1": 855, "symmetry": "A2", "relative_intensity": null, "raman_active": false, "kinetic_energy": "O 82%, Be 18%"}, {"frequency_cm-1": 857, "symmetry": "A1", "relative_intensity": null, "raman_active": true, "kinetic_energy": "O 81%, Be 19%", "motion": "stretches Be–O"}, {"frequency_cm-1": 906, "symmetry": "A1", "relative_intensity": null, "raman_active": true, "kinetic_energy": "Be 79%, O 20%", "motion": "stretches Be–O"}, {"frequency_cm-1": 917, "symmetry": "B2 (∥ c)", "relative_intensity": 100, "raman_active": true, "kinetic_energy": "Be 84%", "motion": "stretches Be–O"}, {"frequency_cm-1": 986, "symmetry": "E (⊥ c)", "relative_intensity": 36, "raman_active": true, "kinetic_energy": "O 51%, Be 48%", "motion": "stretches Be–O"}]}, "structure": {"cell": {"a": 7.382, "c": 4.777}, "sites": [["Dy", "4e", 0.1582, 0.6582, 0.4945], ["Be", "4e", 0.3648, 0.8648, 0.0479], ["Ge", "2a", 0, 0, 0], ["O", "2c", 0, 0.5, 0.8145], ["O", "4e", 0.3578, 0.8578, 0.7177], ["O", "8f", 0.0811, 0.1712, 0.7832]], "relaxed_in": "r²SCAN", "starting_structure": "a measured one from the Crystallography Open Database"}, "ground_state": {"method": "r²SCAN", "program": "our DFT code", "energy_above_hull_meV_per_atom": 0, "magnetic_order_without_4f_moments": "none"}, "notes_on_the_results": {"notes": ["The second strongest line, at 584 cm⁻¹, is 87% as strong as the strongest, so a small error could make them change places.", "The Born charges, as means over directions and each element's atoms, are 3.76 for Dy, 1.80 for Be, 3.40 for Ge and −2.08 for O. A line's dipole needn't follow from the mean Born charges, since their principal values run from −2.42 to −1.68 for O."]}, "run_times": {"this_property": ["Our DFT code, r²SCAN DFPT Γ-point phonons, permittivity and Born charges with their ground state (24 atoms, 45 k-points, 96-point k-mesh for the field's response in a reduced basis): 5.4 min on 16 vCPUs (AMD EPYC)."]}}